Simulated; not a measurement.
{"formula": "AgInTeS4", "space_group": "Imma", "property": "band gap", "method": {"name": "HSE06, without phonons or spin–orbit coupling, but for the values that name the coupling", "program": "dft", "known_error": "In our tests on 80 compounds of Cu or Ag, HSE06 missed the measured gap by 0.35 eV on average, and was usually too narrow."}, "notes": ["HSE06's band edges were sought on its k-mesh, at points where the ground state's bands lie at or near their edges, and where its own levels pointed to a narrower gap. So a place that symmetry doesn't fix is usually taken from those bands, and is only rough.", "The change that spin–orbit coupling makes to the gap is from HSE06 made self-consistent with it.", "Coordinates of k are in the reciprocal axes of the conventional cell."], "values": {"band_gap_eV": 1.22, "gap_type": "indirect", "valence_top_at": "near k = (0.63, 0.3, 0)", "conduction_bottom_at": "zone-boundary point k = (0.5, 0, 0.5)", "least_direct_gap_eV": 1.49, "least_direct_gap_at": "zone-boundary point k = (0.5, 0, 0.5)", "band_gap_with_spin_orbit_eV": 1.16, "least_direct_gap_with_spin_orbit_eV": 1.43}, "structure": {"cell": {"a": 7.687, "b": 7.766, "c": 11.108}, "sites": [["Ag", "4e", 0, 0.25, 0.6361], ["In", "4c", 0.25, 0.25, 0.25], ["Te", "4a", 0, 0, 0], ["S", "8h", 0, 0.0213, 0.2416], ["S", "8i", 0.2429, 0.25, 0.0088]], "relaxed_in": "r²SCAN", "starting_structure": "a calculated one from the Alexandria database"}, "ground_state": {"method": "r²SCAN", "program": "dft", "energy_above_hull_meV_per_atom": 35, "band_gap_eV": 0.86, "band_gap_with_spin_orbit_eV": 0.82, "magnetic_order": "none"}, "run_times": {"this_property": ["HSE06 single point with band energies, 2 runs (14 atoms): 18 s (16 k-points, bands at 2 k-points) and 53 s (48 k-points, bands at 4 k-points) on 16 vCPUs (AMD EPYC).", "HSE06 single point (14 atoms, 48 k-points): 1.7 min on 16 vCPUs (AMD EPYC).", "HSE06+SOC single point with band energies (14 atoms, 16 k-points, bands at 2 k-points): 1.8 min on 32 vCPUs (AMD EPYC).", "Together these used 1.7 vCPU-hours."]}}